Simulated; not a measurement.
{"formula": "BaMg2(PO4)2", "space_group": "R-3", "property": "dielectric response", "method": {"name": "r²SCAN perturbation theory, at 0 K", "program": "dft", "known_error": "In our tests against measurements, in r²SCAN, electronic permittivities of main-group and closed-shell compounds were typically 4% too high (65 crystals), and static ones under 20 were 4% off (85, mostly measured at room temperature)."}, "notes": ["The indices and the reflectance, at normal incidence, hold well below the gap and above the vibrations, and the polarisability is by Clausius and Mossotti's relation. A single permittivity is a mean over directions, and the single index and the reflectance follow from the mean electronic permittivity. The principal indices are listed lowest first, and the birefringence is their spread.", "Tensors have x along a and y in the plane of a and b, and a Born tensor is that of the atom at its site's listed position, with a row for each direction of the field. An element's sites are numbered in the structure's order.", "The listed frequencies are harmonic, at Γ and transverse, with each degenerate set given once. Stability away from Γ wasn't calculated.", "The remaining notes are on the crystal's structure and ground state.", "The gap in r²SCAN is typically 20 to 30% too narrow, by our tests."], "values": {"static_permittivity": 8.81, "electronic_permittivity": 2.74, "ionic_permittivity": 6.07, "refractive_index": 1.66, "principal_refractive_indices": [1.654, 1.656, 1.656], "birefringence": 0.002, "reflectance_below_the_gap": 0.061, "electronic_polarisability_Å3_per_formula_unit": 13.8, "static_permittivity_tensor": [[8.48, 0, 0], [0, 8.48, 0], [0, 0, 9.45]], "electronic_permittivity_tensor": [[2.74, 0, 0], [0, 2.74, 0], [0, 0, 2.74]], "born_charges_e": [{"site": "Ba", "mean": 2.69, "tensor": [[2.76, -0.04, 0], [0.04, 2.76, 0], [0, 0, 2.56]]}, {"site": "Mg", "mean": 2.17, "tensor": [[2.22, -0.01, 0], [0.01, 2.22, 0], [0, 0, 2.06]]}, {"site": "P", "mean": 3.33, "tensor": [[3.27, 0.06, 0], [-0.06, 3.27, 0], [0, 0, 3.45]]}, {"site": "O1", "mean": -1.64, "tensor": [[-1.43, 0, 0], [0, -1.43, 0], [0, 0, -2.07]]}, {"site": "O2", "mean": -1.74, "tensor": [[-1.51, 0.38, -0.26], [0.41, -2.12, 0.36], [-0.26, 0.35, -1.58]]}], "infrared_active_frequencies_cm-1": [90, 100, 209, 333, 399, 415, 486, 521, 595, 934, 963, 1090], "permittivity_that_each_adds": [1.69, 1.66, 0.27, 1.31, 0.06, 0.17, 0.03, 0.2, 0.15, 0.04, 0.38, 0.12], "other_optical_frequencies_cm-1": [203, 213, 229, 278, 384, 403, 439, 583, 606, 950, 971, 1172], "highest_polar_longitudinal_frequency_cm-1": 1172}, "structure": {"cell": {"a": 4.85, "c": 23.14}, "sites": [["Ba", "3a", 0, 0, 0], ["Mg", "6c", 0, 0, 0.1704], ["P", "6c", 0, 0, 0.4267], ["O", "6c", 0, 0, 0.3613], ["O", "18f", 0.0117, 0.3087, 0.551]], "relaxed_in": "r²SCAN", "starting_structure": "a calculated one from the Open Quantum Materials Database"}, "ground_state": {"method": "r²SCAN", "program": "dft", "energy_above_hull_meV_per_atom": 0, "magnetic_order": "none"}, "notes_on_the_results": {"notes": ["Of the 6.07 that the ions add to the mean permittivity, 1.69 comes from the vibration at 90 cm⁻¹ (kinetic energy 62% Ba and 20% O), 1.66 from that at 100 cm⁻¹ (62% Ba and 26% O) and 1.31 from that at 333 cm⁻¹ (68% Mg and 29% O). The polar vibrations' mean frequency, weighted by what each adds and taken over inverse squares, is 124 cm⁻¹.", "The lowest optical vibration's kinetic energy is 62% Ba and 20% O, and the highest one's 55% O and 45% P.", "The structure's symmetry forbids piezoelectricity."]}, "run_times": {"this_property": ["r²SCAN DFPT Γ-point phonons, permittivity and Born charges with their ground state (13 atoms, 64 k-points, further k-points of its own for the field's response): 18 s on 16 vCPUs (AMD EPYC)."]}}